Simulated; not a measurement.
{"formula": "Sn2P2Se6", "space_group": "P2_1/c", "property": "point defect", "of": {"defect": "Cl on Se's site", "site": ["Se", "4e", 0.1048, 0.1881, 0.9412]}, "method": {"name": "DD-RSH-CAM supercell at one k-point, with the atoms held where r²SCAN+rVV10 left them after a search in PBEsol, and corrected for its size", "program": "VASP 6.6.1, with our DFT code for the band gap and the permittivities, and pydefect 0.10.1 for the correction", "known_error": "Seventeen donors' levels were 0.19 eV from measured ones on average, but the six deeper than 0.1 eV were 0.4 off and the worst 1.7."}, "notes": ["Only the nearest neighbours are listed, so longer bonds may be left out.", "The remaining notes are on the crystal's structure and ground state.", "The gap in r²SCAN+rVV10 is typically 20 to 30% too narrow, by our tests."], "caution": "Some of these results are doubtful; see the notes after them.", "structure": {"cell": {"a": 6.852, "b": 7.673, "c": 11.909, "beta": 124.36}, "sites": [["Sn", "4e", 0.2482, 0.128, 0.2891], ["P", "4e", 0.1224, 0.6062, 0.0673], ["Se", "4e", 0.1048, 0.1881, 0.9412], ["Se", "4e", 0.2912, 0.6985, 0.9646], ["Se", "4e", 0.3783, 0.0065, 0.7669]], "relaxed_in": "r²SCAN+rVV10", "starting_structure": "a measured one from the Crystallography Open Database"}, "values": {"host_band_gap_eV": 1.72, "stable_charges": null, "transition_levels": [{"charges": "+1/-1", "above_valence_band_eV": null, "below_conduction_band_eV": null}]}, "ground_state": {"method": "r²SCAN+rVV10", "program": "our DFT code", "energy_above_hull_meV_per_atom": 12, "magnetic_order": "none"}, "notes_on_the_results": {"notes": ["Charges from +1 to −1 were calculated, in a supercell of 60 atoms whose images lie 10.3 Å apart. There, at one mean-value k-point, away from Γ, VASP relaxed twelve defect structures with PBEsol, and then, with r²SCAN+rVV10, the best at each charge that the defect held. A relaxation stops, often at its first step in the second functional, once it is predicted to gain under 4 meV more in the first or 8 meV in the second, and that gain is counted. One that runs out of steps may have up to 50 meV left. The size correction (after Kumagai and Oba) uses a static permittivity of 29 to 60 by axis. Of three sites it is on the one that is lowest at a charge of +1, by 0.17 and 0.34 eV in PBEsol. Its other charges were started only there, and on another site its levels may differ.", "VASP then ran DD-RSH-CAM on two of the defect's structures and on the perfect cell, with the atoms held. Those are the states that were stable in r²SCAN or might become so, and the hybrid hasn't tested any other charge. The valence-band top is the perfect cell's highest level, moved by r²SCAN's step from its k-point to the true top, and the gap of 1.7 eV is DD-RSH-CAM's by our DFT code. These values leave out spin–orbit coupling, which narrows the ground state's gap by 0.03 eV. DD-RSH-CAM's share of exact exchange falls from 100% at short range to 10% at long range, which is the inverse of the crystal's electronic permittivity, and is half way between at 0.4 Å.", "As the Fermi level rises through the gap, the defect's charge seems to go from +1 to −1. (+1/−1) isn't settled: at a charge of 0, the search for a trapped electron found only one that has at most a quarter of its orbital on any one atom, and whose depth this method can't give. Such a carrier can still be a small polaron that one atom shares with its neighbours. By r²SCAN or r²SCAN+rVV10, with the self-interaction taken out, most that we examined had over two thirds of their orbital on seven atoms. Whatever that state's energy, the charges +1 and −1 cross 1.10 eV above the valence-band top and 0.63 eV below the conduction-band bottom, so the donor level is at least that deep. The charge of −1 may not be stable at all, since the state at a charge of 0 may lie lower.", "Counting from the valence-band top, the study from r²SCAN+rVV10's energies, in HSE06's gap of 1.7 eV, has (+1/−1) unsettled at 0.93 eV.", "At a charge of +1, it has 1 P at 2.06 Å, where Se had 1 P at 2.18 Å, and lies 0.3 Å off the site. At a charge of −1, it has 1 Sn at 2.53 Å and 1 P at 3.07 Å, where Se had 1 P at 2.18 Å, and lies 0.8 Å off the site.", "Another form of this crystal is 2 meV per atom lower, so this one may be unstable to a distortion that this supercell can't hold."]}, "run_times": {"this_property": ["Our DFT code, r²SCAN DFPT permittivity and Born charges with their ground state (20 atoms, 36 k-points, further k-points of its own for the field's response): 3.1 min on 16 vCPUs (AMD EPYC).", "Our DFT code, RPA@r²SCAN dielectric matrix at one q-point with its ground state (20 atoms, 2 k-points, 2,156 empty bands, 100 eV screening cutoff): 2.0 min on 16 vCPUs (AMD EPYC).", "Our DFT code, DD-RSH-CAM single point (20 atoms, 36 k-points): 2.5 min on 32 vCPUs (AMD EPYC).", "Our DFT code, DD-RSH-CAM's screened stand-in single point with band energies (20 atoms, 36 k-points, bands at 6 k-points): 6.6 min on 32 vCPUs (AMD EPYC).", "Our DFT code, r²SCAN single point (20 atoms, 24 k-points): 20 s on 4 vCPUs (AMD EPYC).", "Our DFT code, r²SCAN single point (20 atoms, 72 k-points): 13 s on 16 vCPUs (AMD EPYC).", "Our DFT code, r²SCAN single point with band energies, 3 runs (20 atoms, 24 k-points): from 14 s (bands at 44 k-points) to 22 s (bands at 71 k-points) on 16 vCPUs (AMD EPYC), summing to 52 s.", "Our DFT code, HSE06 single point with band energies (20 atoms, 36 k-points, bands at 6 k-points): 5.8 min on 32 vCPUs (AMD EPYC).", "Our DFT code, r²SCAN single point with band energies (20 atoms, 36 k-points, bands at 4 k-points): 24 s on 4 vCPUs (AMD EPYC).", "Our DFT code, r²SCAN DFPT Γ-point phonons, permittivity and Born charges with their ground state (20 atoms, 36 k-points, further k-points of its own for the field's response): 3.4 min on 16 vCPUs (AMD EPYC).", "Our DFT code, r²SCAN DFPT Γ-point phonons with their ground state (20 atoms, 120 k-points): 3.2 min on 16 vCPUs (AMD EPYC).", "pydefect, finite-size charge corrections, 29 runs: 2 to 5 s each on 4 vCPUs, summing to 89 s.", "Its runs, timed or not, include those on the perfect crystal, and the semilocal search for the defect's structures."]}}